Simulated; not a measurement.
{"formula": "CaBi2O4", "space_group": "R-3m", "property": "band gap", "method": {"name": "HSE06, without phonons or spin–orbit coupling, but for the values that name the coupling", "program": "dft", "known_error": "In our tests on 150 semiconductors to which it gave 1 to 4 eV, HSE06 missed the measured gap by 0.3 eV on average, and was up to about 1 eV too narrow in ionic ones."}, "notes": ["HSE06's band edges were sought on its k-mesh, at points where the ground state's bands lie at or near their edges, and where its own levels pointed to a narrower gap. So a place that symmetry doesn't fix is usually taken from those bands, and is only rough.", "The change that spin–orbit coupling makes to the gap is from HSE06 made self-consistent with it.", "In our tests on 16 gaps under 4 eV, HSE06 with the coupling was 0.2 eV narrower than measured on average, and it can be 1 eV narrower in an ionic crystal.", "Coordinates of k are in the reciprocal axes of the conventional cell."], "values": {"band_gap_eV": 3.21, "gap_type": "indirect", "valence_top_at": "near k = (0.29, 0.33, 1.33)", "conduction_bottom_at": "zone-boundary point k = (0.5, 0, 0.5)", "least_direct_gap_eV": 3.48, "least_direct_gap_at": "zone-boundary point k = (0.5, 0, 0.5)", "band_gap_with_spin_orbit_eV": 3.12, "least_direct_gap_with_spin_orbit_eV": 3.51}, "structure": {"cell": {"a": 3.912, "c": 28.759}, "sites": [["Ca", "3a", 0, 0, 0], ["Bi", "6c", 0, 0, 0.2301], ["O", "6c", 0, 0, 0.0994], ["O", "6c", 0, 0, 0.2997]], "relaxed_in": "r²SCAN+rVV10", "starting_structure": "a calculated one from the Alexandria database"}, "ground_state": {"method": "r²SCAN+rVV10", "program": "dft", "energy_above_hull_meV_per_atom": 99, "band_gap_eV": 2.55, "band_gap_with_spin_orbit_eV": 2.51, "magnetic_order": "none"}, "notes_on_the_results": {"notes": ["The remaining notes are on the crystal's structure and ground state.", "The crystal lies 99 meV per atom above another structure of this formula, one from the Materials Project in space group C2/c."]}, "run_times": {"this_property": ["HSE06 single point with band energies, 2 runs (7 atoms): 8 s (49 k-points, bands at 2 k-points) and 15 s (100 k-points, bands at 4 k-points) on 16 vCPUs (AMD EPYC).", "HSE06+SOC single point with band energies (7 atoms, 49 k-points, bands at 2 k-points): 52 s on 16 vCPUs (AMD EPYC).", "Together these used 20 vCPU-minutes."]}}